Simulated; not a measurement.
{"formula": "Sr2MgPt3Sb4", "space_group": "P-4m2", "property": "orbital make-up of the electronic states", "method": {"name": "r²SCAN, with Löwdin's projections of the states", "program": "our DFT code", "known_error": "In our tests on 61 crystals, our DFT code and VASP agreed within 0.05 eV on a centre and 1 point on a share nine times in ten, but another choice of orbitals often changes a share by 10 to 60% of itself, and typically moves a centre by 0.1 eV, or by 0.3 for an early metal's d and 0.7 for a metal's p."}, "notes": ["Our DFT code projects the states on free atoms' orbitals, made orthogonal by Löwdin's method, and our own script averages over energy, so counts and shares are approximate.", "A shell's centre is the mean energy of the middle 80% of its filled states, over all its element's atoms, and its marks are the means around their 10% and 90% points. Its count includes its share of the bonds, so a formally empty shell has one too.", "Energies are from the Fermi level, and states are counted down to −12 eV, or −17 for Sb 5s and Sb 5p. A shell may have gaps between its marks, so its centre is a mean and needn't be a level. Weight in a distant band can pull a mark far out, and the centre too.", "Densities of states are of both spins, and are converged to about 5%, except beside narrow peaks and in dips. Those at the Fermi level are averaged over about 0.1 eV, so beside a steep edge they take in its tail.", "The rest of the states lies in shells that aren't named, such as most elements' outer s, or in no orbital, as between the atoms. Most metals' empty p shells aren't projected on, so their neighbours' counts and shares take in part of that weight.", "The empty d shell of Sr is projected on for the shares, and not for the counts.", "The d shell of Sr is wide enough to take in part of the neighbours' states, so its weight at the Fermi level can be too high.", "These states are calculated without spin–orbit coupling, which would split Pt 5d and Sb 5p."], "structure": {"cell": {"a": 4.637, "c": 11.201}, "sites": [["Sr", "2g", 0, 0.5, 0.2544], ["Mg", "1a", 0, 0, 0], ["Pt", "1b", 0.5, 0.5, 0], ["Pt", "2g", 0, 0.5, 0.6215], ["Sb", "1c", 0.5, 0.5, 0.5], ["Sb", "1d", 0, 0, 0.5], ["Sb", "2g", 0, 0.5, 0.8588]], "relaxed_in": "r²SCAN", "starting_structure": "a calculated one from the Alexandria database"}, "values": {"filled_shells": {"Pt 5d": {"electrons_per_atom": 9.2, "centre_eV": -3.55, "lower_mark_eV": -5.3, "upper_mark_eV": -1.6}, "Sb 5s": {"electrons_per_atom": 1.7, "centre_eV": -9.9, "lower_mark_eV": -11.7, "upper_mark_eV": -3.6}, "Sb 5p": {"electrons_per_atom": 3.9, "centre_eV": -3.62, "lower_mark_eV": -6.2, "upper_mark_eV": -0.9}}, "states_at_the_fermi_level_per_eV_per_atom": 0.26, "mean_states_per_eV_per_atom_in_ranges_from_the_fermi_level": {"−1.5 to 0 eV": 0.47, "−0.3 to 0 eV": 0.27, "0 to 0.3 eV": 0.29, "0 to 1.5 eV": 0.24}, "shares_at_the_fermi_level_percent": {"Sb 5p": 45, "Pt 5d": 28, "Sr 4d": 12, "Sb 5s": 5, "the rest": 10}, "states_at_the_fermi_level_per_eV_per_atom_of_its_element": {"Sr 4d": 0.16, "Pt 5d": 0.24, "Sb 5s": 0.029, "Sb 5p": 0.29}}, "ground_state": {"method": "r²SCAN", "program": "our DFT code", "energy_above_hull_meV_per_atom": 73, "magnetic_order": "none"}, "notes_on_the_results": {"notes": ["Within 1.5 eV of the Fermi level the density of states, per eV and atom and averaged over about 0.1 eV, is highest (0.70) at −1.45 eV. Within 1.5 eV of the Fermi level it is lowest (0.15) at +1.15 eV."]}, "run_times": {"this_property": ["Our DFT code, r²SCAN single point with density of states, 2 runs (10 atoms, 256 k-points, 1,176-point k-mesh for the density of states): 41 to 42 s each on 16 vCPUs (AMD EPYC).", "Of these, the runs added for the analysis of the shells (methods run: r²SCAN) used 11 vCPU-minutes.", "Of these, the runs added for the analysis of the Fermi level (methods run: r²SCAN) used 11 vCPU-minutes.", "A calculation may also rest on runs that weren't added for it."]}}